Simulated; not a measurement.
{"formula": "C34H30N4O12", "space_group": "P-1", "property": "Bader charges", "method": {"name": "r²SCAN+rVV10, with Bader's analysis of the density", "program": "our DFT code", "known_error": "In our tests on over 100 crystals, our DFT code's and VASP's mean charges of an element differed by 0.01 e in the median, and by about 0.3 e at most, in perchlorates, where our DFT code's match a calculation with all the electrons."}, "notes": ["Sites are numbered by element in the order of the structure's list, and are given only where an element's atoms differ by 0.05 e or more.", "A Bader charge is not an oxidation state: in a salt it's usually smaller, and in an alloy it also counts how the atoms share the space.", "Our own script averages the atoms' charges, and gives any maximum of the density on a bond between two like atoms of a non-metal or metalloid to those atoms."], "caution": "The crystal's structure or ground state is in some doubt; see the notes after the results.", "values": {"mean_charges_e": {"C": 0.32, "H": 0.31, "O": -1.25, "N": -1.3}, "charges_of_unlike_sites_e": {"C1": 0.0, "C2": 1.72, "C3": 0.0, "C4": -0.03, "C5": -0.02, "C6": -0.03, "C7": -0.03, "C8": 0.53, "C9": -0.02, "C10": 1.75, "C11": 0.55, "C12": 0.55, "C13": -0.02, "C14": 0.56, "C15": -0.03, "C16": -0.02, "C17": -0.04, "H1": 0.08, "H2": 0.62, "H3": 0.09, "H4": 0.1, "H5": 0.12, "H6": 0.64, "H7": 0.1, "H8": 0.09, "H9": 0.63, "H10": 0.65, "H11": 0.63, "H12": 0.08, "H13": 0.12, "H14": 0.67, "H15": 0.07}, "mean_basin_volumes_Å3": {"C": 9.5, "H": 4.5, "O": 18.0, "N": 14.4}}, "structure": {"cell": {"a": 6.824, "b": 10.149, "c": 11.477, "alpha": 86.27, "beta": 76.83, "gamma": 73.76}, "sites": [["C", "2i", 0.0327, 0.0606, 0.387], ["C", "2i", 0.0602, 0.1213, 0.2644], ["C", "2i", 0.0868, 0.0328, 0.5881], ["C", "2i", 0.121, 0.0937, 0.4762], ["C", "2i", 0.1118, 0.6773, 0.1928], ["C", "2i", 0.1299, 0.5411, 0.1806], ["C", "2i", 0.1667, 0.7592, 0.0923], ["C", "2i", 0.2073, 0.4798, 0.0657], ["C", "2i", 0.2435, 0.7031, 0.9805], ["C", "2i", 0.2506, 0.1938, 0.4584], ["C", "2i", 0.2668, 0.562, 0.9637], ["C", "2i", 0.3032, 0.2905, 0.9433], ["C", "2i", 0.3283, 0.149, 0.9274], ["C", "2i", 0.363, 0.3732, 0.8418], ["C", "2i", 0.4105, 0.0924, 0.8159], ["C", "2i", 0.4464, 0.3109, 0.7276], ["C", "2i", 0.4696, 0.1739, 0.7157], ["H", "2i", 0.0538, 0.7235, 0.2808], ["H", "2i", 0.0999, 0.6133, 0.4882], ["H", "2i", 0.0868, 0.4785, 0.2571], ["H", "2i", 0.1555, 0.0551, 0.6583], ["H", "2i", 0.1449, 0.8676, 0.1057], ["H", "2i", 0.1681, 0.2644, 0.1694], ["H", "2i", 0.277, 0.0896, 0.0045], ["H", "2i", 0.283, 0.7648, 0.9026], ["H", "2i", 0.2551, 0.4695, 0.489], ["H", "2i", 0.3209, 0.6331, 0.5928], ["H", "2i", 0.3709, 0.6192, 0.723], ["H", "2i", 0.4296, 0.9844, 0.8023], ["H", "2i", 0.496, 0.373, 0.6523], ["H", "2i", 0.4783, 0.7758, 0.6168], ["H", "2i", 0.4661, 0.8745, 0.3713], ["O", "2i", 0.0111, 0.0768, 0.1824], ["O", "2i", 0.1441, 0.2244, 0.2556], ["O", "2i", 0.1745, 0.3098, 0.5015], ["O", "2i", 0.2461, 0.5671, 0.4882], ["O", "2i", 0.3589, 0.6811, 0.6534], ["O", "2i", 0.4439, 0.1455, 0.4034], ["N", "2i", 0.2253, 0.3465, 0.0522], ["N", "2i", 0.3426, 0.5069, 0.8541]], "relaxed_in": "r²SCAN+rVV10", "starting_structure": "a measured one from the Crystallography Open Database"}, "ground_state": {"method": "r²SCAN+rVV10", "program": "our DFT code", "energy_above_hull_meV_per_atom": 186, "magnetic_order": "none"}, "notes_on_the_results": {"notes": ["The remaining notes are on the crystal's structure and ground state.", "Its volume ends 7% smaller than in the measured structure from which it began. The calculation leaves out thermal and zero-point expansion.", "In our tests on crystals of molecules, so narrow a gap in r²SCAN+rVV10 was typically 25 to 40% narrower than HSE06's, which may itself be too narrow."]}, "run_times": {"this_property": ["Our DFT code, r²SCAN+rVV10 single point with Bader charges (80 atoms, 60 k-points): 62 s on 16 vCPUs (Intel Xeon)."]}}